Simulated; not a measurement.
{"formula": "ReF7", "space_group": "P-1", "property": "spin–orbit splittings at the band edges", "method": {"name": "r²SCAN with spin–orbit coupling", "program": "dft", "known_error": "In our tests on 11 semiconductors with no atom heavier than tellurium, r²SCAN's split-off energies were typically 5% under the measured ones (in Carrier and Wei, arXiv:cond-mat/0403409), while its gaps are usually too narrow, and its spin splittings have had only one test against measurement (Sakano et al., arXiv:1205.3005)."}, "notes": ["The bands, and so the gap, were made self-consistent with spin–orbit coupling, with no atom moved.", "The crystal has an inversion, which with time reversal keeps every level twofold, so no band's spins are split.", "Coordinates of k are in the reciprocal axes of the conventional cell.", "The remaining notes are on the crystal's structure and ground state.", "In a crystal of molecules, the gap in r²SCAN+rVV10 was typically 35 to 45% narrower than by G₀W₀ in our tests."], "caution": "The crystal's structure or ground state is in some doubt; see the notes after the results.", "structure": {"cell": {"a": 4.842, "b": 5.15, "c": 8.811, "alpha": 85.36, "beta": 98.5, "gamma": 111.75}, "sites": [["Re", "2i", 0.1367, 0.3498, 0.2457], ["F", "2i", 0.0286, 0.7467, 0.5709], ["F", "2i", 0.1195, 0.4518, 0.765], ["F", "2i", 0.2167, 0.9287, 0.8208], ["F", "2i", 0.2677, 0.6315, 0.099], ["F", "2i", 0.3372, 0.1353, 0.3508], ["F", "2i", 0.2481, 0.1931, 0.0947], ["F", "2i", 0.4222, 0.6242, 0.3633]], "relaxed_in": "r²SCAN+rVV10", "starting_structure": "a calculated one from the Materials Project"}, "values": {"r²SCAN_gap_without_the_coupling_eV": 2.95, "r²SCAN_gap_with_the_coupling_eV": 2.89, "valence_top_at": "zone-boundary point k = (0, 0, 0.5)", "conduction_bottom_at": "near k = (0.29, −0.06, 0.27)", "valence_spin_splitting_meV": 0, "valence_spin_splitting_coefficient_α_eV_Å": 0, "conduction_spin_splitting_meV": 0, "conduction_spin_splitting_coefficient_α_eV_Å": 0}, "ground_state": {"method": "r²SCAN+rVV10", "program": "dft", "energy_above_hull_meV_per_atom": 0, "magnetic_order": "none"}, "notes_on_the_results": {"notes": ["Without the coupling, neither edge is a threefold level that lies clear of the other bands, so no split-off energy is given.", "The remaining notes are on the crystal's structure and ground state.", "The crystal's relaxation moved far from the starting structure."]}, "run_times": {"this_property": ["r²SCAN single point (16 atoms, 48 k-points): 11 s on 4 vCPUs (Intel Xeon).", "r²SCAN single point (16 atoms, 196 k-points): 12 s on 16 vCPUs (Intel Xeon).", "r²SCAN single point with band energies, 2 runs (16 atoms, 48 k-points): 9 s (bands at 39 k-points) and 10 s (bands at 177 k-points) on 16 vCPUs (Intel Xeon).", "r²SCAN single point with band energies (16 atoms, 48 k-points, bands at 30 k-points): 12 s on 4 vCPUs (Intel Xeon).", "r²SCAN+SOC single point with band energies (16 atoms, 48 k-points, with a search for the band edges over many further k-points): 18 s on 16 vCPUs (Intel Xeon).", "Together these used 15 vCPU-minutes."]}}